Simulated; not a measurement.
{"formula": "V4As2N", "space_group": "Pbam", "property": "Bader charges", "method": {"name": "r²SCAN, with Bader's analysis of the density", "program": "our DFT code", "known_error": "In our tests on over 100 crystals, our DFT code's and VASP's mean charges of an element differed by 0.01 e in the median, and by about 0.3 e at most, in perchlorates, where our DFT code's match a calculation with all the electrons."}, "notes": ["Sites are numbered by element in the order of the structure's list, and are given only where an element's atoms differ by 0.05 e or more.", "A Bader charge is not an oxidation state: in a salt it's usually smaller, and in an alloy it also counts how the atoms share the space.", "Our own script averages the atoms' charges, and gives any maximum of the density on a bond between two like atoms of a non-metal or metalloid to those atoms.", "Electrons between the atoms, as in an electride, count as an atom's unless the density has a maximum there.", "The remaining notes are on the crystal's structure and ground state.", "r²SCAN can give a metal moments that are too large, or that the real one lacks, and can choose the wrong order."], "caution": "The crystal's structure or ground state is in some doubt; see the notes after the results.", "structure": {"cell": {"a": 6.261, "b": 9.262, "c": 3.13}, "sites": [["V", "4g", 0.1846, 0.0724, 0], ["V", "4h", 0.1301, 0.8065, 0.5], ["As", "4g", 0.0669, 0.3509, 0], ["N", "2b", 0, 0, 0.5]], "relaxed_in": "r²SCAN", "starting_structure": "a calculated one from the Alexandria database"}, "values": {"mean_charges_e": {"V": 1.06, "As": -1.23, "N": -1.77}, "charges_of_unlike_sites_e": {"V1": 1.08, "V2": 1.03}, "mean_basin_volumes_Å3": {"V": 10.3, "As": 19.6, "N": 10.4}}, "ground_state": {"method": "r²SCAN", "program": "our DFT code", "energy_above_hull_meV_per_atom": 92, "magnetic_order": "ferrimagnetic", "kind_of_order_is_decided_in_this_method": false}, "notes_on_the_results": {"notes": ["The remaining notes are on the crystal's structure and ground state.", "The magnetic order is undecided, since the lowest states are too close to rank with confidence."]}, "run_times": {"this_property": ["Our DFT code, r²SCAN single point with Bader charges (14 atoms, 480 k-points, spin-polarised): 1.8 min on 16 vCPUs (Intel Xeon)."]}}